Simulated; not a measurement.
{"title": "CF₂ inserting into the Si–Si back bond of (*Si)₃SiF, on Si(111), with one F on each top Si atom", "sort": "insertion into a back bond", "process": "chemical etching, by neutral molecules or atoms in a vacuum, with no ions, light or solvent", "equation": "(*Si)₃SiF + CF₂(g) → (*Si)₂SiF–CF₂–*Si", "notation": "A star marks an atom that is bound to the rest of the solid, a dot a dangling bond, and (g) one molecule or atom in the gas.", "surface": "Si(111), with one F on each top Si atom.", "molecules": ["CF₂, difluorocarbene"], "series": [{"series": "An insertion into one of a surface atom's bonds (the etchant: CF₂; the atom's end groups: F; the atom's bonds to the solid: 3; the kind of bond: one to the solid)", "what_changes": "the surface and its site, and where an atom has unlike bonds the one that breaks", "here": "Si(111), with one F on each top Si atom; site 1; (*Si)₃SiF; bond to *Si (a back bond)"}], "method": {"slab": "The slab was cut from the bulk crystal, with 3 bilayers and an H-capped back. The lowest bilayer and its H are held. For this record DFT relaxed all but the 27 held atoms of the slab's 72 (Si₅₄H₉F₉), in a periodic cell of 11.53 by 11.53 Å at 120° (1.15 nm²) that is 25 Å high.", "dft": "Plane-wave PAW DFT, with a cutoff of 570 eV (around which the plane waves fade out), a 2×2 mesh of k-points shifted from Γ by 0.5 and 0.5 of a step, Gaussian smearing of 0.01 eV and a dipole correction. Each gas is one molecule in a box, at the same cutoff. Structures were converged on r²SCAN+rVV10's own forces, to 0.03 eV/Å unless a doubt says otherwise, by our optimiser, in which a learned potential only chooses the next point. Each energy is then a single point with a search for lower electronic states, magnetic ones included. The values in HSE06-D3(BJ), rev-vdW-DF2, RPBE and ωB97M-V are such single points on r²SCAN+rVV10's structures, and not those methods' own minima or saddles. RPBE has no dispersion term, so can put a state that dispersion binds, as it does a large adsorbed molecule, far too high.", "search": "Paths were searched with the potential PET-MAD (PET-MAD-S 1.6, learned from r²SCAN without spin), with D3(BJ) added. From 3 choices of reacting atoms it relaxed 98 poses with the bonds half made, tried to climb from 4 of them to saddles, and drove the bonds from 10 other starts, and found 10 paths, repeats included. 5 of the lowest paths were then tried in DFT. The record gives one that runs downhill from the gas if there is one, and otherwise the lowest, preferring those without side reactions. Each saddle has a negative curvature in DFT, and was followed down on both sides. A lower path, or another reaction altogether, may exist. Any barrier between the gas and the path's start wasn't searched for in DFT. Beside those counts, a second search from 23 new starts, with another learned potential, offered DFT two further paths. The lowest product was also sought by a second search, from new starts.", "clusters": "A value “on a cluster” is the slab's in ωB97M-V, plus the named method's less ωB97M-V's on CH15F3Si7, which is cut from each structure around the reacting atoms, with H on its 15 cut bonds. A gas is its own cluster. Those runs are the DFT code's, all-electron and scalar-relativistic, with the functionals in x2c-TZVPPall with added diffuse functions, and with no counterpoise correction. CCSD(T) is on restricted Hartree–Fock orbitals, with a frozen core and frozen natural orbitals, in x2c-TZVPPall, and MP2 adds the step to x2c-QZVPPall with diffuse functions, without extrapolating. Whatever the cluster leaves out, such as most of a molecule's binding by dispersion, stays the hybrid's. As a test of the cut, the change from r²SCAN+rVV10 to ωB97M-V in the barrier differs by 0.03 eV between cluster and slab, or 16% of that value.", "zero_point_terms": "They are harmonic, from the vibrations of 11 atoms at and around the reacting bonds, with all the others held.", "warnings": "The optimiser's points go through the program's interface for dynamics, which can warn of a trajectory's energy whenever the search jumps to an unrelated structure. A real change of electronic state at a given structure shows against its single point, and is then listed as a doubt."}, "known_errors": ["Where 17 saddles from the same search were set against experiments, mostly for small molecules on silicon and metals, r²SCAN+rVV10's energy from the gas was off by 0.38 eV on average (70% of their mean size), and too low in 16. Against seven measured activation energies of eliminations from silanes, halodisilanes and germanes in the gas, r²SCAN+rVV10 with zero-point terms was off by 0.18 eV on average (8%), and missed our mark on the changes between like reactions (0.28 eV off, or about 100% of their mean size). On those molecules ωB97M-V (7%) and CCSD(T) (5%) met our marks.", "In a random 44 steps with a whole barrier, a harder search from another seed moved that by a mean 0.04 eV (3%), and lowered no highest saddle by over 0.05 eV, but in two it found only a barrier 0.3 or 0.5 eV (5 or 48%) higher. Of eight with a partial or stray path, it lowered one by 1.05 eV (75% of those barriers' mean). Of 11 with no barrier, it gave a saddle in one. ", "Energies are electronic ones, extrapolated to no smearing, with no zero-point, thermal or entropy terms and no spin–orbit coupling. They hold for this slab and coverage, and the slab's size wasn't varied for this case."], "doubts": ["The full, ordered layer is an idealised ending."], "reacting_bonds": {"mechanism_searched": "The bond parts, and CF₂ bridges its two atoms.", "site_and_mechanism": "directly", "bonds_to_form": ["Si46–C73", "Si43–C73"], "bonds_to_break": ["Si46–Si43"]}, "outcome": "One saddle was found on the path.", "values": [{"quantity": "barrier", "definition": "The energy of the saddle less that of the path's start.", "eV": {"r²SCAN+rVV10": 0.18, "CCSD(T) on a cluster": 0.53, "HSE06-D3(BJ)": 0.27, "rev-vdW-DF2": 0.17, "RPBE": 0.3, "ωB97M-V": 0.45}, "agreement": "The slab's 4 methods with dispersion span 0.28 eV, or 156% of r²SCAN+rVV10's value.", "zero_point_term_to_add_eV": {"r²SCAN+rVV10": 0.02}}, {"quantity": "saddle's energy from the gas", "definition": "The energy of the saddle less that of the reactants apart. It's negative where the saddle lies below the gas's level.", "eV": {"r²SCAN+rVV10": -0.05, "CCSD(T) on a cluster": 0.37, "HSE06-D3(BJ)": 0.16, "rev-vdW-DF2": 0.04, "RPBE": 0.63, "ωB97M-V": 0.25}, "agreement": "The slab's 4 methods with dispersion disagree on the sign, and span 0.30 eV. RPBE, without dispersion, has the opposite sign to r²SCAN+rVV10. CCSD(T) on a cluster has the opposite sign to r²SCAN+rVV10.", "zero_point_term_to_add_eV": {"r²SCAN+rVV10": 0.07}}, {"quantity": "reverse barrier", "definition": "The energy of the saddle less that of the path's end.", "eV": {"r²SCAN+rVV10": 1.16, "CCSD(T) on a cluster": 1.27, "HSE06-D3(BJ)": 1.11, "rev-vdW-DF2": 1.03, "RPBE": 0.73, "ωB97M-V": 1.29}, "agreement": "The slab's 4 methods with dispersion span 0.26 eV, or 22% of r²SCAN+rVV10's value.", "zero_point_term_to_add_eV": {"r²SCAN+rVV10": -0.03}}, {"quantity": "largest rise", "definition": "Each method's own largest rise from one state to a later one, between the reactants and the products, among the states that it calculated. In r²SCAN+rVV10 it's from the path's start to the saddle.", "eV": {"r²SCAN+rVV10": 0.18, "CCSD(T) on a cluster": 0.53, "HSE06-D3(BJ)": 0.27, "rev-vdW-DF2": 0.17, "RPBE": 0.63, "ωB97M-V": 0.45}, "agreement": "The slab's 4 methods with dispersion span 0.28 eV, or 156% of r²SCAN+rVV10's value.", "zero_point_term_to_add_eV": {"r²SCAN+rVV10": 0.02}}, {"quantity": "adsorption energy", "definition": "The energy of the path's start less that of the reactants apart. It's negative where the gas binds, before it reacts. Only places near the reacting sites were searched.", "eV": {"r²SCAN+rVV10": -0.24, "CCSD(T) on a cluster": -0.16, "HSE06-D3(BJ)": -0.11, "rev-vdW-DF2": -0.13, "RPBE": 0.33, "ωB97M-V": -0.2}, "agreement": "The slab's 4 methods with dispersion agree on the sign, and span 0.13 eV, or 54% of r²SCAN+rVV10's value. RPBE, without dispersion, has the opposite sign to r²SCAN+rVV10.", "zero_point_term_to_add_eV": {"r²SCAN+rVV10": 0.05}}, {"quantity": "reaction energy", "definition": "The energy of the path's end less that of the reactants apart. It's negative where the step releases energy. The product is the minimum in which this path ends, and may not be the lowest.", "eV": {"r²SCAN+rVV10": -1.22, "CCSD(T) on a cluster": -0.9, "HSE06-D3(BJ)": -0.96, "rev-vdW-DF2": -0.99, "RPBE": -0.1, "ωB97M-V": -1.04}, "agreement": "The slab's 4 methods with dispersion agree on the sign, and span 0.26 eV, or 21% of r²SCAN+rVV10's value. RPBE, without dispersion, has the same sign as r²SCAN+rVV10.", "zero_point_term_to_add_eV": {"r²SCAN+rVV10": 0.1}}], "rate_constants": {"about": "log₁₀ of rates in s⁻¹ over one saddle at one site, by harmonic transition-state theory. Each takes its method's energies, and r²SCAN+rVV10's quantum vibrations of the atoms that the zero-point terms cover, with those under 50 cm⁻¹ raised to that. The spread is that of the methods with dispersion. It isn't the whole error, since tunnelling, other paths, anharmonic motion and the other atoms' entropy are left out. None is given where a barrier is too low for the theory, or from a molecule that the method binds by under 3kT. They haven't been checked against measurements, and aren't rates of growth or etching.", "tables": [{"of": "From the gas over the saddle. It's for a free site and an ideal gas at 1 Torr, and holds while adsorbed molecules mostly desorb again. None is given where they would mostly fill the site.", "rates": [{"celsius": 25, "log10_per_second": {"r²SCAN+rVV10": 0.5, "CCSD(T) on a cluster": -6.7, "HSE06-D3(BJ)": -3.1, "rev-vdW-DF2": -1.1, "RPBE": -11.1, "ωB97M-V": -4.7}, "spread_in_decades": 7.2}, {"celsius": 250, "log10_per_second": {"r²SCAN+rVV10": 0.7, "CCSD(T) on a cluster": -3.4, "HSE06-D3(BJ)": -1.3, "rev-vdW-DF2": -0.2, "RPBE": -5.9, "ωB97M-V": -2.2}, "spread_in_decades": 4.1}, {"celsius": 600, "log10_per_second": {"r²SCAN+rVV10": 1.0, "CCSD(T) on a cluster": -1.4, "HSE06-D3(BJ)": -0.2, "rev-vdW-DF2": 0.5, "RPBE": -2.9, "ωB97M-V": -0.8}, "spread_in_decades": 2.4}]}, {"of": "From the path's start over the saddle. The molecule can desorb instead, so this doesn't rank gases by how readily they react.", "rates": [{"celsius": 25, "log10_per_second": {"r²SCAN+rVV10": 8.2, "CCSD(T) on a cluster": 2.4, "HSE06-D3(BJ)": null, "rev-vdW-DF2": 8.4, "RPBE": null, "ωB97M-V": 3.7}}, {"celsius": 250, "log10_per_second": {"r²SCAN+rVV10": 9.6, "CCSD(T) on a cluster": null, "HSE06-D3(BJ)": null, "rev-vdW-DF2": null, "RPBE": null, "ωB97M-V": 7.1}}]}, {"of": "Backwards from the path's end over the saddle.", "rates": [{"celsius": 25, "log10_per_second": {"r²SCAN+rVV10": -6.1, "CCSD(T) on a cluster": -7.9, "HSE06-D3(BJ)": -5.3, "rev-vdW-DF2": -3.8, "RPBE": 1.3, "ωB97M-V": -8.2}, "spread_in_decades": 4.4}, {"celsius": 250, "log10_per_second": {"r²SCAN+rVV10": 2.3, "CCSD(T) on a cluster": 1.3, "HSE06-D3(BJ)": 2.8, "rev-vdW-DF2": 3.7, "RPBE": 6.6, "ωB97M-V": 1.2}, "spread_in_decades": 2.5}, {"celsius": 600, "log10_per_second": {"r²SCAN+rVV10": 6.9, "CCSD(T) on a cluster": 6.3, "HSE06-D3(BJ)": 7.2, "rev-vdW-DF2": 7.7, "RPBE": 9.4, "ωB97M-V": 6.1}, "spread_in_decades": 1.6}]}]}, "notes": ["A separate search over sites and conformers found no product of this equation alone that lies more than 0.05 eV below this path's."], "states": {"about": "All of these are r²SCAN+rVV10's, unless a key names another method. An atom's number is its place in the cell, and a bonded neighbour is any atom within about 1.3 times the sum of the covalent radii, which at a saddle can be a mere contact. Energies count from the surface before the step, with any arriving gas far away. An imaginary wavenumber is from DFT's curvature along a direction that the optimiser's model gave, so its size is a lower limit. Stiff vibrations are the harmonic ones above 1300 cm⁻¹, of the atoms around the reacting bonds alone. Bader's charges are left out where their basins were doubtful, and on a slab with covalent bonds between like atoms, where their signs can mislead. Löwdin's are on another scale, and are too positive by the electrons that their orbitals miss, as their mean shows. A slab's gap and edges are those of the whole thin slab at its k-points, surface states and underside included, so they aren't the material's own. Those points omit Γ, so they can overstate even the slab's gap, and serve only to compare states. Where a molecule has no bound empty level, its LUMO is a state of its box. The dipole is the whole cell's, and is positive where its positive end is on top.", "in_order": [{"state": "the surface before the step", "is": "a minimum", "lengths_Å": {"Si46–Si43": 2.35}, "bonded_neighbours_Å": {"Si43": "Si47 2.34, Si52 2.34, Si46 2.35, Si28 2.36", "Si46": "F64 1.60, Si37 2.34, Si45 2.34, Si43 2.35"}, "loewdin_charges_e": {"Si43": -0.1, "Si46": 0.73, "mean of all atoms": 0.05}, "gap_eV": {"r²SCAN+rVV10": 1.29, "HSE06-D3(BJ)": 1.73}, "band_edges_from_the_vacuum_eV": {"r²SCAN+rVV10": {"highest_filled": -6.8, "lowest_empty": -5.51}, "HSE06-D3(BJ)": {"highest_filled": -7.18, "lowest_empty": -5.45}}, "dipole_e_Å": -1.21}, {"state": "the arriving gas", "is": "a molecule of CF₂", "bonded_neighbours_Å": {"C73": "F75 1.30, F74 1.30"}, "loewdin_charges_e": {"C73": 0.46, "mean of all atoms": 0.06}, "homo_lumo_gap_eV": {"r²SCAN+rVV10": 4.26, "HSE06-D3(BJ)": 5.7}}, {"state": "the path's start", "is": "a minimum", "energy_eV": -0.24, "lengths_Å": {"Si46–C73": 3.23, "Si43–C73": 3.91, "Si46–Si43": 2.35}, "bonded_neighbours_Å": {"Si43": "Si47 2.34, Si46 2.35, Si52 2.35, Si28 2.37", "Si46": "F64 1.62, Si37 2.33, Si43 2.35, Si45 2.35", "C73": "F74 1.30, F75 1.30"}, "loewdin_charges_e": {"Si43": -0.09, "Si46": 0.7, "C73": 0.45, "mean of all atoms": 0.05}, "gap_eV": {"r²SCAN+rVV10": 1.3, "HSE06-D3(BJ)": 1.74}, "dipole_e_Å": -1.01}, {"state": "the saddle", "is": "a saddle", "energy_eV": -0.05, "lengths_Å": {"Si46–C73": 2.05, "Si43–C73": 3.12, "Si46–Si43": 2.42}, "angles_deg": {"Si43–Si46–C73": 88, "Si46–Si43–C73": 41}, "imaginary_wavenumber_per_cm": 29, "stiff_vibrations_per_cm": [1314], "bonded_neighbours_Å": {"Si43": "Si52 2.35, Si47 2.35, Si28 2.36, Si46 2.42", "Si46": "F64 1.71, C73 2.05, Si45 2.36, Si37 2.40, Si43 2.42", "C73": "F75 1.27, F74 1.28, Si46 2.05"}, "loewdin_charges_e": {"Si43": -0.12, "Si46": 0.64, "C73": 0.6, "mean of all atoms": 0.05}, "gap_eV": {"r²SCAN+rVV10": 1.25, "HSE06-D3(BJ)": 1.71}, "dipole_e_Å": -0.77}, {"state": "the path's end", "is": "a minimum", "energy_eV": -1.22, "lengths_Å": {"Si46–C73": 1.85, "Si43–C73": 1.97, "Si46–Si43": 3.22}, "bonded_neighbours_Å": {"Si43": "C73 1.97, Si52 2.33, Si47 2.33, Si28 2.44", "Si46": "F64 1.60, C73 1.85, Si37 2.31, Si45 2.31", "C73": "F74 1.38, F75 1.39, Si46 1.85, Si43 1.97"}, "loewdin_charges_e": {"Si43": 0.14, "Si46": 0.94, "C73": 0.16, "mean of all atoms": 0.05}, "gap_eV": {"r²SCAN+rVV10": 1.3, "HSE06-D3(BJ)": 1.74}, "dipole_e_Å": -1.3}]}, "structures": {"about": "Positions in Å of the reacting groups and the atoms that hold them, with the vacuum along +z. The minima and saddles are r²SCAN+rVV10's. The slab is periodic in its plane, so two bonded atoms may be printed a cell apart.", "the path's start": "Si28 1.92 5.54 11.45; Si37 5.78 5.56 13.71; Si43 1.92 5.54 13.82; Si45 3.83 2.22 13.84; Si46 3.89 4.47 14.53; Si47 1.92 7.77 14.54; Si52 -0.03 4.45 14.54; F64 4.13 4.63 16.12; C73 2.22 3.41 17.09; F74 1.88 4.38 17.89; F75 2.99 2.64 17.79", "the saddle": "Si28 1.94 5.55 11.42; Si37 5.72 5.51 13.76; Si43 2.00 5.52 13.78; Si45 3.80 2.21 13.83; Si46 3.88 4.36 14.78; Si47 1.92 7.75 14.50; Si52 0.04 4.45 14.47; F64 4.93 4.21 16.12; C73 2.81 4.30 16.53; F74 2.65 5.35 17.24; F75 2.46 3.27 17.19", "the path's end": "Si28 1.96 5.53 11.56; Si37 5.83 5.58 13.73; Si43 1.76 5.64 13.98; Si45 3.85 2.15 13.73; Si46 4.45 4.09 14.83; Si47 1.82 7.90 14.56; Si52 -0.16 4.46 14.56; F64 5.27 3.62 16.13; C73 2.93 4.97 15.42; F74 3.27 6.04 16.22; F75 2.17 4.13 16.22"}, "run_times": ["search for the step's paths with the learned potential PET-MAD and D3(BJ) (75 atoms): 996 s on 16 vCPUs (AMD EPYC).", "starts for a second search with the learned potential PET-MAD and D3(BJ) (75 atoms): 95 s on 8 vCPUs (Intel Xeon).", "searches for saddles and their ends with a learned potential, and not DFT (75 atoms): 33 s on one shared H100.", "single points on a second search's paths with the learned potential PET-MAD and D3(BJ) (75 atoms): 35 s on 4 vCPUs (AMD EPYC).", "r²SCAN+rVV10 relaxation, with the learned potential PET-MAD choosing the steps, 6 runs (72 to 75 atoms): 37 to 145 s each on 16 vCPUs (AMD EPYC, AMD EPYC 9755, Intel Xeon, Intel Xeon 6975P-C).", "r²SCAN+rVV10 single point, with a search for lower electronic states, 9 runs (72 to 75 atoms): 61 to 283 s each on 16 vCPUs (AMD EPYC, AMD EPYC 9755, Intel Xeon).", "r²SCAN+rVV10 relaxation of a molecule in the DFT code, with the learned potential PET-MAD choosing the steps (3 atoms): 23 s on 8 vCPUs (AMD EPYC).", "r²SCAN+rVV10 single point of a molecule in the DFT code, with a search for lower electronic states (3 atoms): 26 s on 8 vCPUs (AMD EPYC).", "r²SCAN+rVV10 search for saddles and their ends in the DFT code, with the learned potential PET-MAD choosing the steps (75 atoms): 1,031 s on 16 vCPUs (Intel Xeon 6975P-C).", "search for the lowest product with the learned potential PET-MAD and D3(BJ) (75 atoms): 201 s on 16 vCPUs (AMD EPYC).", "first guesses at the step's saddles with the learned potential PET-MAD and D3(BJ) (75 atoms): 162 s on 16 vCPUs (AMD EPYC).", "relaxations with a learned potential, and not DFT (75 atoms): 18 s on one shared H100.", "checks of the proposed structures with the learned potential PET-MAD and D3(BJ) (75 atoms): 14 s on 8 vCPUs (AMD EPYC).", "rev-vdW-DF2 single point of a molecule in the DFT code, with a search for lower electronic states (3 atoms): 15 s on 8 vCPUs (AMD EPYC).", "RPBE single point of a molecule in the DFT code, with a search for lower electronic states (3 atoms): 8 s on 8 vCPUs (AMD EPYC).", "HSE06-D3(BJ) single point of a molecule in the DFT code, with a search for lower electronic states (3 atoms): 16 s on 8 vCPUs (AMD EPYC).", "ωB97M-V single point of a molecule in the DFT code, with a search for lower electronic states (3 atoms): 32 s on 8 vCPUs (AMD EPYC).", "rev-vdW-DF2 single point, with a search for lower electronic states (72 atoms): 35 s on 16 vCPUs (AMD EPYC).", "RPBE single point, with a search for lower electronic states (72 atoms): 26 s on 16 vCPUs (AMD EPYC).", "HSE06-D3(BJ) single point, with a search for lower electronic states (72 atoms): 16 s on one H200.", "ωB97M-V single point, with a search for lower electronic states (72 atoms): 45 s on one H200.", "rev-vdW-DF2 single points on 3 structures in the DFT code, with a search for lower electronic states (75 atoms): 331 s on 16 vCPUs (Intel Xeon).", "RPBE single points on 3 structures in the DFT code, with a search for lower electronic states (75 atoms): 149 s on 16 vCPUs (AMD EPYC).", "HSE06-D3(BJ) single points on 3 structures in the DFT code, with a search for lower electronic states (75 atoms): 1,036 s on 16 vCPUs (AMD EPYC).", "ωB97M-V single points on 3 structures in the DFT code, with a search for lower electronic states (75 atoms): 9,585 s on 16 vCPUs (Intel Xeon).", "r²SCAN+rVV10 force constants by finite differences in the DFT code, 4 runs (72 to 75 atoms): 443 to 1,274 s each on 16 vCPUs (AMD EPYC, Intel Xeon).", "r²SCAN+rVV10 force constants by finite differences in the DFT code (3 atoms): 42 s on 8 vCPUs (AMD EPYC).", "single points of a molecule or a capped cluster in HSE06-D3(BJ), ωB97M-V, r²SCAN+rVV10, in a triple-zeta basis, in the DFT code, 5 runs (3 to 26 atoms): 3 to 36 s each on 8 vCPUs (AMD EPYC).", "CCSD(T) of a molecule or a capped cluster in a triple-zeta basis, with MP2 in a quadruple-zeta one, in the DFT code (23 atoms): 221 s on 16 vCPUs (AMD EPYC).", "CCSD(T) of a molecule or a capped cluster in a triple-zeta basis, with MP2 in a quadruple-zeta one, in the DFT code (3 atoms): 6 s on 8 vCPUs (AMD EPYC).", "CCSD(T) of a molecule or a capped cluster in a triple-zeta basis, with MP2 in a quadruple-zeta one, in the DFT code, 3 runs (26 atoms): 146 to 401 s each on 32 vCPUs (AMD EPYC, AMD EPYC 9755, Intel Xeon)."]}